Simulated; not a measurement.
{"formula": "K2NbI4Br2", "space_group": "C2/m", "property": "refractive index and optical absorption", "method": {"name": "r²SCAN+rVV10 by independent particles, moved to HSE06's gap, without excitons, local fields, phonons or spin–orbit coupling", "program": "dft", "known_error": "We have no test on magnets, and in our tests on 54 other crystals with direct gaps over 1.2 eV, it missed the refractive index measured below the gap by 3% on average."}, "notes": ["Spin–orbit coupling, which is left out, may change the gap and this spectrum.", "The onsets share the error of HSE06's gap. In our one test on a magnet of a 4d or 5d metal HSE06's gap was about 2 eV wider than the measured one, and in 44 magnetic insulators of 3d metals it missed by 0.7 eV on average.", "The remaining notes are on the crystal's structure and ground state.", "Without a U, the gap in r²SCAN+rVV10 of a compound with moments on an open d shell can be several times too narrow.", "r²SCAN+rVV10 can choose the wrong magnetic order, or give one to a crystal that really has none."], "caution": "Some of these results are doubtful; see the notes after them.", "values": {"refractive_index_at_long_wavelengths": 2.17, "electronic_permittivity": 4.69, "refractive_index_at_589_nm": 2.41, "refractive_index_at_589_nm_by_polarisation": {"along b": 2.29, "at 14° from c": 2.37, "at 56° from a": 2.56}, "birefringence_at_long_wavelengths": 0.082, "birefringence_at_589_nm": 0.266, "abbe_number": null, "onset_of_direct_absorption_at_1_per_μm_eV": 1.54, "onset_above_band_gap_eV": 0.09, "onset_of_direct_absorption_at_10_per_μm_eV": 2.55, "direct_absorption_at_589_nm_per_μm": 0.75, "efficiency_of_an_ideal_solar_cell_0.5_μm_thick_by_direct_absorption_percent": 18.3}, "structure": {"cell": {"a": 10.02, "b": 11.698, "c": 7.48, "beta": 131.76}, "sites": [["K", "4g", 0, 0.2259, 0], ["Nb", "2c", 0, 0, 0.5], ["I", "4h", 0, 0.2427, 0.5], ["I", "4i", 0.3005, 0, 0.9934], ["Br", "4i", 0.2019, 0, 0.407]], "relaxed_in": "r²SCAN+rVV10", "starting_structure": "a calculated one, made by putting other elements into a structure from the Materials Project or the Crystallography Open Database and relaxing it with the learned potential PET-OMat"}, "ground_state": {"method": "r²SCAN+rVV10", "program": "dft", "energy_above_hull_meV_per_atom": 3, "magnetic_order": "antiferromagnetic"}, "notes_on_the_results": {"notes": ["Every transition is moved up by 0.95 eV, which makes the least direct gap 1.49 eV, as in HSE06. The band gap in HSE06 is 1.46 eV, and without phonons nothing is absorbed between the two.", "The transition across r²SCAN+rVV10's least direct gap is forbidden or nearly so: its Kane energy 2|p|²/m is under 0.01 eV. The first transition at that point whose mean Kane energy is 1 eV or more lies 1.82 eV higher.", "Some polarisation reaches 1 per μm at 1.53 eV, and each has done so by 2.21 eV. But they don't all reach it at once until 2.51 eV.", "Up to 8 eV, the mean ε₂, smoothed by 0.1 eV, has peaks of 0.29 at 1.6 eV, 3.8 at 2.7 eV, 3.4 at 3.2 eV and 4.3 at 5.3 eV.", "Light of 589 nm lies above the direct gap, so the index there is the real part of a complex one, which we haven't tested and which can change fast with the wavelength. The mean index rises by 0.7358 from 656 to 486 nm, for an Abbe number of 1.9, which doesn't count, since the crystal absorbs at or near those wavelengths.", "Sunlight (AM1.5G) offers 30.6 mA/cm² above the band gap of 1.46 eV, of which a film 500 nm thick on a mirror, with no reflection at its front, absorbs 17.4. With only the radiative loss of a perfect absorber with that gap, a film's efficiency would be 18.3%. That is as uncertain as the absorption near the edge.", "The shift exceeds the gap that it corrects, so the strength of the absorption near the edge is uncertain. Where that absorption is strong, the index is uncertain too, even at long wavelengths. In a magnet one shift for all transitions is crude, and those within an ion's own shell, which colour many such crystals, are missing. If p, d or f levels of I form a band edge, spin–orbit coupling mixes them, which can brighten a weak or forbidden transition, though not one that parity forbids, and can shrink the spread between polarisations."]}, "run_times": {"this_property": ["HSE06 single point with band energies (18 atoms, 16 k-points, bands at 3 k-points, spin-polarised): 39 s on 32 vCPUs (AMD EPYC).", "r²SCAN+rVV10 single point with independent-particle optics (18 atoms, 64 k-points, 234 bands, k·p interpolation between the k-points, spin-polarised): 3.3 min on 16 vCPUs (Intel Xeon).", "r²SCAN+rVV10 single point with independent-particle optics (18 atoms, 64 k-points, 1 k-point for the optics, 41 empty bands, spin-polarised): 55 s on 16 vCPUs (AMD EPYC).", "Together these used 88 vCPU-minutes."]}}